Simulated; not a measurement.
{"step": "CCHCCHC* → CCHC* + CHC*", "covered_by": "O*, 10 in the cell, or 9.8 a nm²", "face": "Ru(0001)", "about": "Part of a network of reactions for the thermal atomic layer deposition of Ru on itself. The slab was cut from the crystal at rev-vdW-DF2's lattice (a = 2.711, c = 4.276 Å), and is 6.4 Å thick, with its lowest 50% of atoms held. In rev-vdW-DF2's tests of this slab with Cl, CO and an adatom, a finer k-mesh than the energies' moved an energy of adsorption by up to 0.01 eV (0.5%), a wider cell (where the site was the same) by 0.01 eV (0.6%), and more held layers by 0.07 eV (3.3%), where the percentages are of those energies' mean size.", "method": "Plane-wave PAW DFT in our DFT code. rev-vdW-DF2 made the structures and vibrations, from starts that learned potentials proposed, and r²SCAN+rVV10, optB88-vdW and RPBE are single points on those structures. optB88-vdW is close kin to rev-vdW-DF2, so their agreement shows little. RPBE has no dispersion, so it binds large fragments too weakly, to the slab and to each other. A star marks what is adsorbed. Energies are electronic, with no zero-point energy unless they say so. PET-MAD ran with D3 dispersion. The slab is Ru64, with its lowest 32 atoms held, in a cell of 1.02 nm² by 22.5 Å, with a dipole correction. Its k-mesh is 2×2 shifted for structures and 3×3 shifted for energies, which are extrapolated from a Gaussian smearing of 0.2 eV. Each energy had a search for lower electronic states. rev-vdW-DF2's also tested for a magnet, and the other methods have spin only where it found one. In a bond or a structure the slab's atoms are marked (s) and the layer's (l), and z is from the slab's highest atom under the layer alone. Atoms count as bonded within 1.22 times the sum of their covalent radii plus 0.1 Å, and hollows of different stacking aren't told apart. Wavenumbers are with the slab held still, so by the reduced mass the stretch of a bond to one of its atoms is too low, by up to about half where that atom is much the lighter. The layer is held still too, so the stretch of a heavy atom's bond to one of its light atoms can be several times too low. The layer's copies are spectators, and whatever the equation names is added to them. Every structure has that same count, which stay whole on the slab but are arranged anew, and its energy is taken against the layer alone, as its own search arranged it, which needn't be the lowest way. What is added can squeeze the spectators into the rest of a small cell, which can cost more than on a wide face at this coverage. Only a metal atom that is added, bare or in a complex, may bond to spectators, and not if one of its ligands is their like. Any other bond to one counts as another species, and so as another step. Whether such a layer would form, or last at a process's temperature, isn't tested here. Each reactant and product is at its lowest found, in a cell of its own with the whole layer.", "the_layer_alone_in_rev-vdW-DF2": {"copies_by_their_bonds": {"O to 3 Ru": 10}}, "search": "The learned potential PET-MAD began 18 scans and 40 guesses with the bonds half made, tried tops in 64 further arrangements of the spectators, and refined the lowest. DFT tried 2 of its lowest paths, and a lower one may exist. Moves between sites, of the spectators too, are taken to be faster than the step.", "known_errors": ["Against 15 barriers of small molecules on Ru, Rh, Ir and NiAl, derived from measurements (three are those of functionals that match molecular beams, one of them RPBE), the mean absolute error was 0.41 eV (46% of the mean size) in rev-vdW-DF2, 0.50 (55%) in r²SCAN+rVV10, 0.35 (39%) in optB88-vdW and 0.16 (18%) in RPBE. On average rev-vdW-DF2 put the 7 from the gas 0.56 eV (77%) too low, the 5 splittings on the surface 0.29 eV (31%) too low and the 3 recombinations 0.28 eV (22%) too high. In rev-vdW-DF2, 29 differences between them of over 0.2 eV (0.87 on average) were 58% off, and 86% had the right sign. So rev-vdW-DF2 missed our pass mark (0.2 eV and 25%, with differences under 50% off and 85% right in sign). RPBE met it. Trends between faces are barely tested. No measured case had a halogen, a precursor or a large ligand, or was on Mo or a silicide.", "That check is of clean faces. Among spectators only two values were checked, water's binding among O on Ru and CO's barrier to burning among O on Rh (with 0.44 of a layer, against the measured 0.5), and the mean absolute error was 0.18 eV (20% of the mean size) in rev-vdW-DF2, 0.33 (37%) in r²SCAN+rVV10, 0.18 (21%) in optB88-vdW and 0.27 (30%) in RPBE. These are too few for a pass.", "A lower arrangement may exist. A fragment that is no step's reactant has seldom had such a start.", "Of 161 random states and tops on covered faces, a search twice as long from another seed found one lower by over 0.1 eV for 29 (18%), by 1.12 eV at most, and only a higher one for 25. It found one for 1 of the 2 that had none.", "In 14 random cases with no spin in the narrower cells, VASP's r²SCAN+rVV10 gave the saddles' heights over their two ends within 0.008 eV of this program's on average (1.0% of their mean size), and 0.04 eV at worst."], "outcome": "In DFT a rough band between a minimum of the reactants and one of the products showed no saddle above both, so the top is the highest minimum on it.", "top_above_the_reactants_eV": {"covered": {"rev-vdW-DF2": 1.74, "r²SCAN+rVV10": 1.68, "optB88-vdW": 1.77, "RPBE": 1.82, "range": "0.14 eV, 8% of their mean size (0.09 eV without RPBE)"}, "clean": {"rev-vdW-DF2": 1.18, "r²SCAN+rVV10": 1.19, "optB88-vdW": 1.19, "RPBE": 1.2}}, "top_above_the_products_eV": {"covered": {"rev-vdW-DF2": 1.12, "r²SCAN+rVV10": 1.12, "optB88-vdW": 1.1, "RPBE": 1.23, "range": "0.13 eV, 11% of their mean size (0.02 eV without RPBE)"}, "clean": {"rev-vdW-DF2": 1.05, "r²SCAN+rVV10": 1.16, "optB88-vdW": 1.02, "RPBE": 1.07}}, "reaction_energy_eV": {"covered": {"rev-vdW-DF2": 0.61, "r²SCAN+rVV10": 0.55, "optB88-vdW": 0.67, "RPBE": 0.58, "range": "0.12 eV, 20% of their mean size (0.12 eV without RPBE)", "signs": "agree"}, "clean": {"rev-vdW-DF2": 0.12, "r²SCAN+rVV10": 0.03, "optB88-vdW": 0.18, "RPBE": 0.13}}, "rise_of_the_top_from_the_clean_face_eV": {"rev-vdW-DF2": 2.51, "r²SCAN+rVV10": 2.42, "optB88-vdW": 2.56, "RPBE": 2.87, "range": "0.45 eV, 17% of their mean size (0.14 eV without RPBE)", "signs": "agree"}, "rates": {"about": "By transition-state theory, at kT/h over the highest in free energy of the top and the two sides, with no tunnelling, diffusion or count of equivalent paths. Where two fragments meet, a constant is per site, and is to be multiplied by both coverages. The adsorbate's atoms vibrate harmonically on a rigid slab, with imaginary modes and those under 50 cm⁻¹ raised to that, which understates the entropy of what is loosely bound. They leave out the layer's own vibrations and the entropy of its arrangements.", "°C": [200, 300, 400], "forward": {"rev-vdW-DF2_zero_point_change_to_the_top_eV": -0.05, "rev-vdW-DF2_prefactor_over_the_top_at_300_°C_per_s": "2.3e+13", "log10_rate_constant_per_s": {"rev-vdW-DF2": [-4.8, -1.5, 0.8], "r²SCAN+rVV10": [-4.1, -1.0, 1.3], "optB88-vdW": [-5.1, -1.7, 0.6], "RPBE": [-5.6, -2.2, 0.2], "range": [1.5, 1.2, 1.1], "range_without_RPBE": [1.0, 0.7, 0.7]}}, "backward": {"rev-vdW-DF2_zero_point_change_to_the_top_eV": 0.02, "rev-vdW-DF2_prefactor_over_the_top_at_300_°C_per_s": "1.1e+13", "log10_rate_constant_per_s": {"rev-vdW-DF2": [0.7, 2.9, 4.5], "r²SCAN+rVV10": [0.8, 3.0, 4.5], "optB88-vdW": [1.0, 3.2, 4.7], "RPBE": [-0.4, 2.0, 3.7], "range": [1.4, 1.2, 1.0], "range_without_RPBE": [0.3, 0.3, 0.2]}}}, "in_rev-vdW-DF2": {"apart": {"CCHCCHC*": "C to 3 Ru (×3); C to 1 Ru (×2)", "CHC*": "C to 3 Ru; C to 2 Ru", "CCHC*": "C to 3 Ru (×2); C to 1 Ru"}, "along_the_path": {"before": {"eV_against_the_top_on_the_structures_mesh": -1.75, "parting_C4–C5_Å": 1.48, "bonded": "C to 3 Ru (×3); C to 1 Ru (×2)"}, "top": {"eV_against_the_top_on_the_structures_mesh": 0.0, "parting_C4–C5_Å": 2.8, "bonded": "C to 3 Ru (×3); C to 1 Ru; C to 2 Ru"}, "after": {"eV_against_the_top_on_the_structures_mesh": 0.0, "parting_C4–C5_Å": 2.8, "bonded": "C to 3 Ru (×3); C to 1 Ru; C to 2 Ru"}}, "at_the_top": {"bonds_to_the_slab_Å": {"C1–Ru(s)": [2.0, 2.02, 2.03], "C2–Ru(s)": [2.16], "C4–Ru(s)": [1.99, 2.0, 2.04], "C5–Ru(s)": [2.08, 2.33], "C7–Ru(s)": [1.92, 2.13, 2.15]}, "own_bonds_Å": {"C1–C2": 1.44, "C2–H3": 1.09, "C2–C4": 1.44, "C5–H6": 1.09, "C5–C7": 1.31}, "bader_charge_e": -1.06, "bader_charges_e": {"C1": -0.37, "C2": -0.04, "H3": 0.11, "C4": -0.39, "C5": -0.19, "H6": 0.18, "C7": -0.36}, "work_function_eV": {"the_layer_alone": 6.38, "with_it": 5.54}, "wavenumbers_cm-1": "244 343 349 396 404 473 486 522 564 572 602 722 739 816 833 1093 1175 1205 1565 3049 3172", "to_the_nearest_spectators_Å": ["C5–O(l) 2.45", "C1–O(l) 2.67", "C7–O(l) 2.74"], "structure_Å": "C1 0.00 0.00 1.22; C2 1.18 -0.45 1.91; H3 1.17 -1.25 2.65; C4 2.36 0.00 1.21; C5 4.44 -1.74 1.90; H6 5.05 -1.61 2.78; C7 3.52 -2.49 1.33; Ru(s) -1.51 -0.75 0.10; Ru(s) -0.19 1.59 0.03; Ru(s) 1.17 -0.83 -0.22; Ru(s) 2.53 1.57 0.01; Ru(s) 3.88 -0.75 0.15; Ru(s) 5.20 -3.04 0.12; Ru(s) 2.38 -3.21 -0.03; O(l) 6.72 -2.29 1.19; O(l) 1.18 2.40 1.22; O(l) 5.17 -4.68 1.24"}}, "notes_on_the_results": {"doubts": ["Another path has a saddle in rev-vdW-DF2, at +0.26 eV from this top."]}, "run_times": ["a search for a fragment's layers with the learned potential PET-MAD (82 atoms): 707 s on 16 vCPUs (AMD EPYC).", "anneals by molecular dynamics, and relaxations with a learned potential, and not DFT (74 atoms): 107 s on one shared H100.", "relaxations with a learned potential, and not DFT (74 atoms): 1 s on one shared H100.", "rev-vdW-DF2 relaxation of a slab in our DFT code, 5 runs (74 atoms): 36 to 68 s each on 16 vCPUs (AMD EPYC).", "rev-vdW-DF2 single point on a slab in our DFT code, with a search for lower electronic states, 3 runs (74 to 81 atoms): 18 to 377 s each on 16 vCPUs (AMD EPYC, Intel Xeon).", "a search for a fragment's poses with the learned potential PET-MAD (71 atoms): 166 s on 16 vCPUs (AMD EPYC).", "a search for a step's saddles with the learned potential PET-MAD, 2 runs (71 to 81 atoms): 501 to 1,192 s each on 16 vCPUs (AMD EPYC, Intel Xeon).", "a search for a fragment's poses among spectators with the learned potential PET-MAD (81 atoms): 257 s on 16 vCPUs (AMD EPYC).", "rev-vdW-DF2 search for a saddle and its ends in our DFT code, with the learned potential PET-MAD choosing the steps (81 atoms): 839 s on 16 vCPUs (AMD EPYC).", "r²SCAN+rVV10 single point on a slab in our DFT code, with a search for lower electronic states, 2 runs (74 to 81 atoms): 125 to 149 s each on 16 vCPUs (AMD EPYC).", "optB88-vdW single point on a slab in our DFT code, with a search for lower electronic states, 2 runs (74 to 81 atoms): 40 to 65 s each on 16 vCPUs (AMD EPYC).", "RPBE single point on a slab in our DFT code, with a search for lower electronic states, 2 runs (74 to 81 atoms): 33 to 132 s each on 16 vCPUs (AMD EPYC, Intel Xeon).", "rev-vdW-DF2 force constants of an adsorbate by finite differences in our DFT code, 2 runs (81 atoms): 280 to 318 s each on 16 vCPUs (AMD EPYC)."]}